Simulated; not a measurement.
{"material": "amorphous C₅₀N₂₅Si₂₅ at 3.256 g/cm³", "family": "covalent amorphous films", "design": {"base": "C", "second": "Si", "second_percent": 25, "third": "N", "third_percent": 25, "fourth": null, "fourth_percent": 0, "packing": 105}, "nominal_atomic_percent": {"C": 50.0, "N": 25.0, "Si": 25.0}, "method": "Learned potentials (NEPs) cooled 6 melts of about 96 atoms (starting temperature 4500 to 5000 K) at 11 to 43 K/ps, at the design's density. Of several coolings of each, the amorphous one of lowest energy was annealed by the learned potential PET-MAD. The amorphous ones were 5 from NEP89. r²SCAN+rVV10 then relaxed each glass's atoms at 0 K. Springs hindered gas molecules from forming while it was hot, and where there is Si they also hinder any O from bonding to C or H. The density is an input. So fast a quench leaves far more dangling bonds than a real film has, and the composition may really crystallise or unmix. VASP then calculated the cells in r²SCAN+rVV10 at one k-point, without spin. A cell counts as relaxed if no force is over 0.15 eV/Å. A learned potential proposes how the ions follow a strain or a field, and directions in which it slides are pinned. That can leave one cell's modulus a fifth too high. The moduli are Voigt's averages, an upper bound. Neighbours are counted within 0.4 Å of the sum of their covalent radii but not across four-membered rings, and their means are over the atoms other than hydrogen. The mean bond length averages each kind of bond's median, and leaves out bonds to hydrogen. The formation energy is from the elements' crystals and molecules, whose runs had their own cutoff and k-meshes, with no correction. The electrons' responses are plain r²SCAN's. The spectrum is of independent electrons on a finer mesh, with the empty bands raised by HSE06's shift. The index is at 633 nm, from ε∞ in a finite field, with that spectrum's dispersion. A defect's absorption can pull a cell's index below √ε∞.", "check_against_measurements": {"summary": "Against measurements on deposited films, at their measured densities, this method's mean error, and its root-mean-square error in a change, were: Young's modulus 15% high and 31% (9 cases, and 4 with no value); index 31% high and 76% (10 cases, and 7 with no value); dielectric constant κ 4% low and 23% (13 cases, and 1 with no value). Over amorphous materials of all sorts, they were 1% high and 2% for 50 bond lengths, and 1% high and 13% for 53 coordination numbers. The index did no better than predicting no change. No formation energy or thermal conductivity was compared.", "properties": {"Young's modulus": {"bar": "missed, with an error in a change of 31%, against a bar of 22% and 143% for predicting no change", "least_change_taken_as_resolved": "37%"}, "dielectric constant κ": {"bar": "missed, with an error in a change of 23%, against a bar of 15% and 40% for predicting no change", "least_change_taken_as_resolved": "27%"}, "mean bond length": {"bar": "missed, with an error in a change of 2.7% among films, against a bar of 2% and 22% for predicting no change", "least_change_taken_as_resolved": "4%"}, "mean coordination number": {"bar": "missed, with an error in a change of 13% (15% among films), against a bar of 10% and 69% for predicting no change", "least_change_taken_as_resolved": "17%"}}, "failed": {"refractive index": "an error in a change of 76%, against a bar of 3.5% and 18% for predicting no change"}}, "caution": "Some of these results are doubtful; see the notes after them.", "density_g_per_cm3": {"mean": 3.256, "standard_error": 0.0, "cells": 5}, "youngs_modulus_gpa": {"mean": 384.422, "standard_error": 13.09, "cells": 5}, "mean_coordination": {"mean": 3.562, "standard_error": 0.019, "cells": 5}, "mean_bond_length_angstrom": {"mean": 1.651, "standard_error": 0.007, "cells": 5}, "formation_energy_ev_per_atom": {"mean": -0.068, "standard_error": 0.012, "cells": 5}, "pressure_gpa": {"mean": 15.483, "standard_error": 2.46, "cells": 5}, "reuss_lower_bound_on_youngs_modulus_gpa": 362.134, "neighbours": {"C": {"C": {"number": 2.792, "median_distance_angstrom": 1.478}, "N": {"number": 0.092, "median_distance_angstrom": 1.417}, "Si": {"number": 0.596, "median_distance_angstrom": 1.88}}, "N": {"C": {"number": 0.183, "median_distance_angstrom": 1.417}, "Si": {"number": 2.908, "median_distance_angstrom": 1.722}}, "Si": {"C": {"number": 1.192, "median_distance_angstrom": 1.88}, "N": {"number": 2.908, "median_distance_angstrom": 1.722}, "Si": {"number": 0.1, "median_distance_angstrom": 2.521}}}, "notes_on_the_results": {"known_limit": "A later test found that the cells of amorphous C₅₀N₂₅Si₂₅ at 3.256 g/cm³ (a packing of 105) have partly unmixed. On average, C is 79% of the atoms in a cell's richer half and 13% in the other, where a random mix would give about 59% and 41%. The means over the cells may therefore depend on their size, and needn't be a uniform film's. ", "remarks": ["1 of the 6 melts ended with crystallites or stacked layers, and is left out.", "Cell 2 gave no response to a field. Its Born charges missed their sum rule by over 0.1 e an atom, as a stalled run's can, and it is left out.", "Cell 3 gave no response to a field. Its ε∞ was very uneven or far too large, as a level in the gap can make it, and is left out.", "Cell 4 gave no response to a field. Its ε∞ was very uneven or far too large, as a level in the gap can make it, and is left out.", "HSE06's highest filled and lowest empty levels at Γ, which may be a defect's, lie 0.89, 1.40, 1.83 eV apart in the cells. It puts the six levels on each side of the gap 0.69 eV further apart, on average, than r²SCAN does."]}, "run_times": ["melt and quenches on learned NEPs in LAMMPS, and an anneal on PET-MAD-S 1.6, 6 runs (96 atoms): 4,842 to 4,914 s each on 4 vCPUs (AMD EPYC).", "r²SCAN+rVV10 relaxation in VASP, 5 runs (96 atoms): 186 to 695 s each on 16 vCPUs (AMD EPYC, Intel Xeon).", "r²SCAN response to a field in VASP, 3 runs (96 atoms): 455 to 1,178 s each on 16 vCPUs (AMD EPYC, Intel Xeon).", "a step, with no result: 4,289 s on 16 vCPUs (AMD EPYC).", "r²SCAN+rVV10 elastic constants in VASP, 5 runs (96 atoms): 586 to 1,563 s each on 16 vCPUs (AMD EPYC, Intel Xeon).", "HSE06 levels in VASP, 3 runs (96 atoms): 43 to 69 s each on 16 vCPUs (AMD EPYC, Intel Xeon).", "r²SCAN optical spectrum in VASP, 3 runs (96 atoms): 191 to 277 s each on 16 vCPUs (AMD EPYC, Intel Xeon).", "r²SCAN+rVV10 force constants in VASP, 2 runs (96 atoms): 502 to 586 s each on 16 vCPUs (AMD EPYC)."]}